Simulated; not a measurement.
{"formula": "MnGa2O4", "space_group": "C2/m", "property": "band gap", "method": {"name": "HSE06, without phonons or spin–orbit coupling", "program": "dft", "known_error": "In our tests on eight chalcogenides of divalent manganese, HSE06 missed the measured gap by 0.3 eV on average, and was about 1 eV too narrow in the one oxide."}, "notes": ["Whether the gap is direct is judged in the zone of the magnetic cell, which is twice as large as the crystal's primitive cell and folds its bands.", "Excitations within a partly filled d shell can absorb light far below this gap.", "The remaining notes are on the crystal's structure and ground state.", "r²SCAN+U can choose the wrong magnetic order, or give one to a crystal that really has none."], "values": {"band_gap_eV": 3.06, "gap_type": "indirect", "least_direct_gap_eV": 3.22, "sizes_of_the_largest_moments_within_atomic_spheres_μB": {"Mn": 4.25}}, "measured": ["Measured on MnGa2O4 (cubic, Fd-3m): ordered moment 3.6 μB (for Mn, 4.2 K).", "Measured on MnGa2O4 (spinel, Fd-3m): ordered moment 3.6 μB (for Mn, Mn2+ on tetrahedral A sites, neutron diffraction)."], "structure": {"cell": {"a": 11.183, "b": 2.985, "c": 5.005, "beta": 115.3}, "sites": [["Mn", "2a", 0, 0, 0], ["Ga", "4i", 0.2809, 0, 0.286], ["O", "4i", 0.1422, 0, 0.4578], ["O", "4i", 0.3522, 0, 0.0039]], "relaxed_in": "r²SCAN+U (U = 1.7 eV on Mn)", "starting_structure": "a calculated one from the Alexandria database"}, "ground_state": {"method": "r²SCAN+U", "program": "dft", "energy_above_hull_meV_per_atom": 97, "band_gap_eV": 2.09, "magnetic_order": "antiferromagnetic"}, "notes_on_the_results": {"notes": ["The remaining notes are on the crystal's structure and ground state.", "The crystal lies 97 meV per atom above another structure of this formula, one built by analogy with a form of CoGa₂O₄, in space group Fd-3m."]}, "run_times": {"this_property": ["HSE06 single point with band energies (14 atoms, 48 k-points, bands at 7 k-points, spin-polarised): 26 s on 16 vCPUs (Intel Xeon)."]}}